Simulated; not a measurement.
{"formula": "KCaVO4", "space_group": "Cmcm", "property": "lattice thermal conductivity", "of": {"temperature_K": 600}, "method": {"name": "the phonons' Boltzmann equation by relaxation times, with three-phonon and isotope scattering, and wave-like tunnelling between branches, on forces from r²SCAN", "program": "The DFT code and phono3py 4.13, with our own scripts for the force constants", "known_error": "In our tests near 300 K, some in PBEsol, crystals that were too anharmonic for this method or had imaginary modes came out at 0.3 to 4 times the measured value."}, "notes": ["The crystal is taken as perfectly ordered, and any mixing of its elements on one kind of site, as in a solid solution, would usually lower the conductivity, and greatly if their masses differ widely.", "An element's sites are numbered in the order in which the structure lists them.", "Wavevectors q are in the reciprocal axes of the conventional cell. After ≡ comes the shortest equivalent one.", "The remaining notes are on the crystal's structure and ground state.", "In a chromate or an alkali metal's vanadate, the gap in r²SCAN can be too wide, as four were by 15 to 23% in our tests."], "caution": "Some of these results are doubtful; see the notes after them.", "structure": {"cell": {"a": 5.821, "b": 9.639, "c": 7.544}, "sites": [["K", "4c", 0, 0.3162, 0.25], ["Ca", "4a", 0, 0, 0], ["V", "4c", 0, 0.6605, 0.25], ["O", "8f", 0, 0.2328, 0.5731], ["O", "8g", 0.2442, 0.5554, 0.25]], "relaxed_in": "r²SCAN", "starting_structure": "a calculated one from the Open Quantum Materials Database"}, "values": {"conductivity_W_per_m_K": null}, "ground_state": {"method": "r²SCAN", "program": "dft", "energy_above_hull_meV_per_atom": 0, "magnetic_order": "none"}, "notes_on_the_results": {"notes": ["The conductivity isn't settled, since the fitted force constants give imaginary phonons, among them one of 10i cm⁻¹ at the zone-boundary point q = (1, 0, 0) ≡ (0, 1, 0) (in the Brillouin zone of Cmcm), with 42% of its kinetic energy on O (41% on O1), 40% on K and 14% on Ca, which may be the fit's error or a real instability.", "With the imaginary modes simply left out, phono3py gives 2.5 W/(m K) at 600 K, as a mean over directions, with principal values from 1.9 to 3.4. That is by relaxation times and tunnelling, and without four-phonon scattering. It may be far off, and counts as no value. In our test in DFT, five real crystals with modes of up to 110i cm⁻¹ came out at 0.3 to 1.9 times their measured conductivities.", "A separate calculation of its harmonic spectrum, by frozen waves, found no imaginary mode at its own wavevectors."]}, "run_times": {"this_property": ["Drawing of randomly displaced supercells: 2 s on 4 vCPUs (Intel Xeon).", "r²SCAN single point, 82 runs: from 6 s (56 atoms, 2×2×2 k-mesh) to 31 s (70 atoms, 9 k-points) on 16 vCPUs, summing to 18 min.", "r²SCAN single point, 22 runs: from 17 s (42 atoms, 6 k-points) to 56 s (70 atoms, 3 k-points) on 4 vCPUs (Intel Xeon), summing to 11 min.", "r²SCAN DFPT permittivity and Born charges with their ground state (14 atoms, 48 k-points, further k-points of its own for the field's response): 26 s on 16 vCPUs (Intel Xeon).", "phono3py, harmonic phonons, after a fit of force constants to given forces (14 atoms, 630 q-points): 50 s on 16 vCPUs (Intel Xeon).", "phono3py, phonon Boltzmann transport by relaxation times with three-phonon scattering, after a fit of force constants to given forces (14 atoms, 630 q-points): 3.0 min on 16 vCPUs (Intel Xeon).", "Together these used 6.8 vCPU-hours."]}}